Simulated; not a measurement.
{"material": "amorphous Al₅₆Hf₂₉La₁₅ oxynitride with 13% N", "nominal_atomic_percent": {"Al": 22.01, "Hf": 11.4, "La": 5.89, "N": 7.89, "O": 52.81}, "how_its_cells_were_made": "The learned potential PET-MAD-S 1.6 cooled 6 melts of about 100 atoms (starting temperature 4100 to 4400 K) at 90 to 98 K/ps, with its pressure corrected to DFT's, to 45% of their starting temperature, and then to 300 K in a few ps. VASP, in r²SCAN+rVV10 without spin, then relaxed each glass's atoms and volume at 0 K. Springs kept the hot anions from pairing. So fast a quench leaves more disorder than a real glass has, and the composition may really crystallise or unmix.", "cell": "Number 5 of 6. One cell's values scatter about the glass's.", "atoms_in_the_cell": {"Al": 22, "Hf": 11, "La": 6, "N": 8, "O": 52}, "structure": {"method": "A learned potential's quench, last relaxed in r²SCAN+rVV10 by our DFT code.", "cubic_cell_side_angstrom": 10.744, "positions_angstrom": {"Al": [[3.39, 8.76, 4.25], [10.65, 5.32, 8.52], [8.1, 5.5, 4.03], [2.98, 0.95, 4.16], [6.54, 5.19, 7.11], [8.73, 0.82, 5.34], [4.81, 6.42, 2.86], [9.83, 10.69, 10.02], [7.03, 3.88, 9.41], [9.45, 9.72, 7.16], [2.22, 2.28, 1.45], [5.49, 2.78, 0.95], [7.33, 4.89, 1.61], [0.63, 4.92, 5.52], [1.16, 10.29, 6.08], [2.1, 7.51, 1.61], [8.7, 3.85, 6.49], [4.68, 6.24, 5.6], [3.53, 4.87, 0.74], [7.17, 9.66, 9.67], [4.24, 1.89, 9.48], [5.6, 0.35, 4.53]], "Hf": [[7.65, 0.46, 2.04], [10.02, 3.02, 3.63], [6.64, 8.51, 5.29], [9.64, 7.72, 0.3], [5.8, 2.44, 6.58], [1.83, 7.61, 7.08], [3.28, 4.81, 8.0], [1.88, 10.0, 10.01], [7.31, 7.96, 2.26], [3.25, 3.59, 4.79], [4.09, 10.16, 7.61]], "La": [[0.2, 10.6, 2.25], [10.43, 4.47, 0.7], [5.22, 7.25, 9.9], [0.86, 2.23, 7.75], [4.48, 10.25, 1.26], [10.5, 7.66, 4.18]], "N": [[4.82, 7.63, 4.32], [8.68, 10.05, 8.77], [7.43, 3.42, 7.68], [0.12, 9.29, 0.01], [0.15, 8.72, 6.54], [4.88, 4.37, 6.57], [6.67, 9.84, 3.34], [4.32, 1.8, 5.16]], "O": [[7.59, 4.85, 5.57], [9.94, 5.29, 4.31], [7.89, 4.04, 0.18], [6.6, 10.58, 0.36], [3.69, 5.5, 9.86], [6.26, 1.84, 2.19], [6.98, 1.35, 5.3], [1.38, 0.3, 4.46], [2.71, 8.81, 8.51], [9.38, 2.59, 5.53], [6.58, 5.85, 2.97], [9.19, 0.69, 0.75], [3.05, 2.95, 8.73], [8.52, 6.31, 1.55], [5.68, 9.21, 8.76], [5.79, 2.73, 9.94], [2.91, 8.62, 0.49], [4.18, 5.17, 4.12], [0.02, 3.79, 9.34], [1.99, 8.44, 3.15], [5.04, 1.24, 7.91], [7.59, 8.21, 10.74], [2.91, 2.34, 3.09], [10.17, 4.77, 6.9], [3.72, 0.18, 9.65], [5.43, 7.7, 1.54], [6.26, 6.86, 6.43], [1.37, 6.49, 5.36], [9.81, 6.31, 9.65], [6.42, 5.51, 8.88], [5.29, 4.51, 1.24], [5.39, 9.96, 5.96], [3.67, 6.65, 7.0], [0.54, 0.74, 9.41], [8.4, 4.0, 2.84], [0.33, 2.4, 2.04], [8.08, 7.35, 4.22], [2.07, 4.09, 6.47], [8.27, 9.77, 5.78], [2.07, 0.48, 1.08], [2.27, 0.44, 7.19], [9.16, 8.9, 2.19], [10.24, 0.47, 6.46], [4.0, 10.37, 3.64], [2.76, 9.12, 5.86], [0.49, 6.8, 1.41], [9.15, 1.02, 3.56], [1.48, 6.0, 8.25], [3.31, 6.23, 1.84], [2.07, 3.95, 0.88], [1.08, 3.62, 4.37], [3.91, 2.1, 0.62]]}}, "density": {"method": "The volume that VASP's r²SCAN+rVV10 gave after the learned potential's quench.", "known_error": "It was 4% from the measured density (root mean square) in 45 oxide glasses and dense films.", "g_per_cm3": 5.8}, "thermal_conductivity": {"method": "Calculated by the harmonic theory of Allen and Feldman, in r²SCAN+rVV10 without spin, by our plane-wave PAW DFT code. That relaxed the cell's atoms again at its volume, to 0.003 eV/Å, and found its force constants by perturbation theory, at 500 eV and Γ. They were interpolated to 4×4×4 wavevectors, with the long-ranged forces of the Born charges. A mode's diffusivity sums its couplings to the others by the heat flux, and we gave that sum's delta function a Gaussian's standard deviation of 1.3 meV, which is four spacings of the lower half of the modes. The modes have Bose–Einstein statistics, and the structure is frozen at every temperature. Anharmonicity, the long free paths of sound waves, any electrons' heat and a film's interfaces are left out.", "known_error": "It usually reads low, and it failed its check on films. For about 55 bulk oxide glasses at room temperature, it gave a median 0.8 of the measured value, and 0.65 to 1.1 for eight in ten. About a quarter of those were measured as diffusivities, which we multiplied by our own heat capacities. For 19 oxide and nitride films the median was 0.8 too, but that range was 0.5 to 1.6, and it predicted the changes between one laboratory's films no better than assuming none. In–Zn and In–Ga–Zn oxides read 0.45 to 0.75, and no oxide of Hf or Zr could be checked. Other temperatures are nearly unchecked, and the cold values can be much lower still, as Si₃N₄'s was at 100 K.", "at_300_k_w_per_m_k": 0.815, "along_x_y_and_z_at_300_k_w_per_m_k": [0.834, 0.759, 0.851], "by_temperature_w_per_m_k": {"100 K": 0.348, "150 K": 0.512, "200 K": 0.643, "250 K": 0.742, "300 K": 0.815, "400 K": 0.908, "500 K": 0.962, "600 K": 0.994}}, "dielectric_response": {"method": "Perturbation theory in r²SCAN+rVV10 by our DFT code, on a shifted 2×2×2 mesh, with the ions' part from the harmonic modes at Γ. One soft mode can dominate that part in a cell.", "known_error": "These weren't themselves checked against measurements. In 356 oxide cells both constants were a median 2% above those of a method in VASP, whose static constant erred by about 25% against measured oxides. That one was 1.6 to 1.8 times too high for five of nine films with much La or Zr, and only 0.4 to 0.6 of the four highest measured constants, those of Nb₂O₅, SrTa₂O₆, LaLuO₃ and a bismuth borate.", "electronic_dielectric_constant": 3.78, "static_dielectric_constant": 14.5, "mean_born_charges_e": {"Al": 2.8, "Hf": 4.64, "La": 4.1, "N": -2.6, "O": -2.24}}, "run_times": ["r²SCAN+rVV10 relaxation, perturbation theory with a field and Allen–Feldman sums in our DFT code (99 atoms): 512 s on 16 vCPUs (AMD EPYC)."]}